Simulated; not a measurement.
{"material": "YH₂ on SiGe(001)", "family": "metallic compounds on silicon and germanium", "design": {"semiconductor": "SiGe", "face": "(001)", "contact": "YH2"}, "name": "YH₂ on SiGe(001)", "semiconductor": "SiGe", "semiconductor_face": "(001)", "contact": "YH2", "contact_structure": "relaxed from COD 9009050", "contact_space_group": "Fm-3m", "spin": "none, so any magnetic order is left out", "terminating_element": null, "segregated_element": null, "method": "Periodic cells of alternating semiconductor and contact, each with two interfaces and its own orientation of the contact, which takes the strain. The learned potential PET-MAD chose each cell's endings and arrangement. Our DFT code then relaxed all but the semiconductor's middle in r²SCAN (PAW, 480 eV). A barrier joins r²SCAN's Fermi level to the bulk's HSE06 band edges through the electrostatic potential in that middle, with spin–orbit coupling in the valence edge. It and the interface energy are means of the cell's two interfaces. The interface energy is against the bulk semiconductor and the strained contact, whose strain energy is the learned potential's, at the chemical potentials given, which are in the middle of any range that is left free, and against the pure element for any added atoms. That with no reservoir has each cell at the potentials that favour it least, of those that the two crystals allow. A relaxation has settled once its forces are under 0.12 eV/Å and the next step promises under 0.03 eV, or once they are under 0.35 eV/Å and two steps have gained under 0.03 eV.", "check_against_measurements": {"summary": "This method failed its comparison with measurements on such contacts. Against published barriers of 12 compound contacts on Si and Ge, half of them sputtered nitrides and most with one reading, it was 0.30 eV off (root mean square). The difference between two contacts was 0.36 eV off, which is worse than the 0.26 eV of predicting none, and had the right sign in only 7 of 18 pairs that differ by 0.2 eV or more. Three of the nitrides, including the worst miss, had an amorphous layer at the interface, which the calculation lacks, but it fails without them too. SiGe and interface energies are unchecked. So these values are this method's, and aren't known to be a real contact's.", "properties": {}}, "notes": ["every interface is clean and at 0 K; the search lets the outer 3 to 4 Å of each crystal mix, which for a reactive metal can take up most or all of the contact, as that may be only 11 Å thick", "the search is short and can miss the lowest arrangement, and the barriers have no image lowering or band bending", "the k-mesh is shifted to leave out the zone's centre, so states at a band's very edge aren't sampled; a negative barrier means that the Fermi level lies in the band, and its size is rough", "VASP supplied the band edges' small steps from the k-mesh to the true extrema, and the spin–orbit shift", "SiGe is an ordered crystal, which stands for the alloy with equal parts"], "caution": "Some of these results are doubtful; see the notes after them.", "electron_barrier_eV": 0.25, "hole_barrier_eV": 0.78, "hse06_band_gap_eV": 1.03, "interface_energy_J_per_m2": -0.24, "interface_energy_with_no_reservoir_J_per_m2": 0.41, "values_are": "means over the cells", "cells_without_a_result": 0, "barrier_standard_error_eV": 0.14, "barrier_standard_error_is": "from the 0.14 eV by which such a contact's cells usually scatter", "chemical_potentials_against_the_elements_eV": {"Si": 0.01, "Ge": 0.01, "Y": -1.22, "H": -0.61}, "cells": [{"contact_face": "(100)", "contact_strains_percent": [6.6, 6.6], "area_angstrom2": 61.5, "formula": "H40Ge36Si32Y24", "electron_barrier_eV": 0.25, "hole_barrier_eV": 0.78, "interface_energy_J_per_m2": -0.24, "k_mesh": [4, 4, 1], "largest_force_eV_per_angstrom": 0.026, "relaxation_settled": true, "thickest_mixed_layer_angstrom": 0.0, "contact_atoms": 64, "contact_atoms_over_3.6_angstrom_from_the_semiconductors": 36, "structure_from_the_learned_potential": {"lattice_angstrom": [[7.841, 0.0, 0.0], [0.0, 7.841, 0.0], [-1.955, 1.948, 37.225]], "species": ["Y", "Y", "Y", "Y", "H", "H", "H", "H", "H", "H", "H", "H", "Y", "Y", "Y", "Y", "Ge", "Ge", "Ge", "Ge", "Si", "Si", "Si", "Si", "Ge", "Ge", "Ge", "Ge", "Si", "Si", "Si", "Si", "Ge", "Ge", "Ge", "Ge", "Si", "Si", "Si", "Si", "Ge", "Ge", "Ge", "Ge", "Si", "Si", "Si", "Si", "Ge", "Ge", "Ge", "Ge", "Si", "Si", "Si", "Si", "Ge", "Ge", "Ge", "Ge", "Si", "Si", "Si", "Si", "Ge", "Ge", "Ge", "Ge", "Si", "Si", "Si", "Si", "Ge", "Ge", "Ge", "Ge", "Si", "Si", "Si", "Si", "Ge", "Ge", "Ge", "Ge", "Y", "Y", "Y", "Y", "H", "H", "H", "H", "H", "H", "H", "H", "Y", "Y", "Y", "Y", "H", "H", "H", "H", "H", "H", "H", "H", "Y", "Y", "Y", "Y", "H", "H", "H", "H", "H", "H", "H", "H", "Y", "Y", "Y", "Y", "H", "H", "H", "H", "H", "H", "H", "H"], "cartesian_positions_angstrom": [[7.841, 1.97, -14.106], [3.921, 5.89, -14.106], [3.921, 1.97, -14.106], [7.841, 5.89, -14.106], [3.919, 3.932, -12.96], [3.919, 0.011, -12.96], [7.839, 3.932, -12.96], [7.84, 0.011, -12.96], [5.881, 1.974, -12.894], [1.96, 5.895, -12.894], [5.881, 5.895, -12.894], [1.96, 1.974, -12.894], [5.883, 3.931, -11.637], [1.962, 3.931, -11.637], [1.962, 7.852, -11.637], [5.883, 0.01, -11.637], [3.924, 1.969, -10.496], [7.845, 1.969, -10.496], [7.845, 5.889, -10.496], [3.924, 5.889, -10.496], [1.965, 1.965, -9.051], [5.886, 5.886, -9.051], [5.886, 1.965, -9.051], [1.965, 5.886, -9.051], [1.962, 3.926, -7.631], [5.883, 7.846, -7.631], [5.883, 3.926, -7.631], [1.962, 7.846, -7.631], [3.921, 3.922, -6.244], [3.921, 0.001, -6.244], [0.001, 3.922, -6.244], [0.001, 0.001, -6.244], [3.921, 5.881, -4.852], [3.921, 1.96, -4.852], [0.0, 5.881, -4.852], [0.0, 1.96, -4.852], [5.881, 1.96, -3.465], [5.881, 5.881, -3.465], [1.96, 1.96, -3.465], [1.96, 5.881, -3.465], [5.881, 3.921, -2.079], [5.881, 0.0, -2.079], [1.96, 3.921, -2.079], [1.96, 0.0, -2.079], [0.0, 0.0, -0.693], [0.0, 3.921, -0.693], [3.921, 0.0, -0.693], [3.921, 3.921, -0.693], [0.0, 1.96, 0.693], [0.0, 5.881, 0.693], [3.921, 1.96, 0.693], [3.921, 5.881, 0.693], [1.96, 5.881, 2.079], [1.96, 1.96, 2.079], [5.881, 5.881, 2.079], [5.881, 1.96, 2.079], [1.96, 0.0, 3.465], [1.96, 3.921, 3.465], [5.881, 0.0, 3.465], [5.881, 3.921, 3.465], [3.921, 3.921, 4.852], [3.921, 0.0, 4.852], [7.841, 3.921, 4.852], [7.841, 0.0, 4.852], [3.92, 5.88, 6.243], [3.92, 1.959, 6.243], [7.84, 5.88, 6.243], [7.84, 1.959, 6.243], [1.959, 1.956, 7.635], [5.88, 1.955, 7.635], [5.88, 5.876, 7.636], [1.959, 5.876, 7.636], [5.878, 7.836, 9.022], [1.958, 3.915, 9.022], [1.958, 7.836, 9.022], [5.878, 3.915, 9.022], [7.837, 7.836, 10.444], [7.837, 3.916, 10.444], [3.916, 3.916, 10.444], [3.916, 7.836, 10.444], [7.834, 5.874, 11.89], [7.834, 1.954, 11.89], [3.914, 1.954, 11.89], [3.914, 5.874, 11.89], [5.873, 7.83, 13.026], [5.873, 3.91, 13.026], [1.952, 3.91, 13.026], [1.952, 7.83, 13.026], [3.915, 7.836, 14.28], [3.915, 3.916, 14.28], [7.835, 3.916, 14.28], [7.835, 7.836, 14.28], [1.954, 5.878, 14.35], [5.875, 1.958, 14.35], [5.875, 5.878, 14.35], [1.954, 1.958, 14.35], [7.836, 5.872, 15.49], [3.916, 1.952, 15.49], [3.916, 5.872, 15.49], [7.836, 1.952, 15.49], [3.917, 3.915, 16.784], [3.917, 7.836, 16.784], [7.838, 3.915, 16.784], [7.838, 7.836, 16.784], [5.875, 1.958, 16.795], [5.875, 5.879, 16.795], [1.954, 1.958, 16.795], [1.954, 5.879, 16.795], [1.959, 7.834, 18.044], [1.959, 3.914, 18.044], [5.879, 7.834, 18.044], [5.879, 3.914, 18.044], [1.96, 1.956, 19.307], [1.96, 5.877, 19.307], [5.881, 1.956, 19.307], [5.881, 5.877, 19.307], [3.918, 7.841, 19.308], [3.918, 3.92, 19.308], [7.839, 7.841, 19.308], [7.839, 3.92, 19.308], [7.842, 5.876, 20.57], [7.842, 1.955, 20.57], [3.922, 5.876, 20.57], [3.922, 1.955, 20.57], [7.844, 7.84, 21.829], [7.844, 3.919, 21.829], [3.924, 7.84, 21.829], [3.924, 3.919, 21.829], [1.961, 5.883, 21.82], [1.961, 1.963, 21.82], [5.882, 5.883, 21.82], [5.882, 1.963, 21.82]]}, "structure_relaxed_in_r2scan": {"lattice_angstrom": [[7.841, 0.0, 0.0], [0.0, 7.841, 0.0], [-1.963, 1.952, 37.094]], "species": ["Y", "Y", "Y", "Y", "H", "H", "H", "H", "H", "H", "H", "H", "Y", "Y", "Y", "Y", "Ge", "Ge", "Ge", "Ge", "Si", "Si", "Si", "Si", "Ge", "Ge", "Ge", "Ge", "Si", "Si", "Si", "Si", "Ge", "Ge", "Ge", "Ge", "Si", "Si", "Si", "Si", "Ge", "Ge", "Ge", "Ge", "Si", "Si", "Si", "Si", "Ge", "Ge", "Ge", "Ge", "Si", "Si", "Si", "Si", "Ge", "Ge", "Ge", "Ge", "Si", "Si", "Si", "Si", "Ge", "Ge", "Ge", "Ge", "Si", "Si", "Si", "Si", "Ge", "Ge", "Ge", "Ge", "Si", "Si", "Si", "Si", "Ge", "Ge", "Ge", "Ge", "Y", "Y", "Y", "Y", "H", "H", "H", "H", "H", "H", "H", "H", "Y", "Y", "Y", "Y", "H", "H", "H", "H", "H", "H", "H", "H", "Y", "Y", "Y", "Y", "H", "H", "H", "H", "H", "H", "H", "H", "Y", "Y", "Y", "Y", "H", "H", "H", "H", "H", "H", "H", "H"], "cartesian_positions_angstrom": [[7.843, 1.967, -14.079], [3.922, 5.887, -14.079], [3.922, 1.967, -14.079], [7.843, 5.887, -14.079], [3.922, 3.927, -12.95], [3.922, 0.007, -12.95], [7.843, 3.927, -12.95], [7.843, 0.007, -12.95], [5.882, 1.967, -12.876], [1.962, 5.888, -12.876], [5.882, 5.888, -12.876], [1.962, 1.967, -12.876], [5.883, 3.927, -11.643], [1.962, 3.927, -11.643], [1.962, 7.848, -11.643], [5.883, 0.006, -11.643], [3.923, 1.966, -10.497], [7.843, 1.966, -10.497], [7.843, 5.887, -10.497], [3.923, 5.887, -10.497], [1.962, 1.964, -9.048], [5.883, 5.884, -9.048], [5.883, 1.964, -9.048], [1.962, 5.884, -9.048], [1.962, 3.924, -7.642], [5.882, 7.844, -7.642], [5.882, 3.924, -7.642], [1.962, 7.844, -7.642], [3.922, 3.921, -6.25], [3.922, 0.001, -6.25], [0.001, 3.921, -6.25], [0.001, 0.001, -6.25], [3.921, 5.881, -4.852], [3.921, 1.96, -4.852], [0.0, 5.881, -4.852], [0.0, 1.96, -4.852], [5.881, 1.96, -3.465], [5.881, 5.881, -3.465], [1.96, 1.96, -3.465], [1.96, 5.881, -3.465], [5.881, 3.921, -2.079], [5.881, 0.0, -2.079], [1.96, 3.921, -2.079], [1.96, 0.0, -2.079], [0.0, 0.0, -0.693], [0.0, 3.921, -0.693], [3.921, 0.0, -0.693], [3.921, 3.921, -0.693], [0.0, 1.96, 0.693], [0.0, 5.881, 0.693], [3.921, 1.96, 0.693], [3.921, 5.881, 0.693], [1.96, 5.881, 2.079], [1.96, 1.96, 2.079], [5.881, 5.881, 2.079], [5.881, 1.96, 2.079], [1.96, 0.0, 3.465], [1.96, 3.921, 3.465], [5.881, 0.0, 3.465], [5.881, 3.921, 3.465], [3.921, 3.921, 4.852], [3.921, 0.0, 4.852], [7.841, 3.921, 4.852], [7.841, 0.0, 4.852], [3.919, 5.88, 6.252], [3.919, 1.96, 6.252], [7.84, 5.88, 6.252], [7.84, 1.96, 6.252], [1.958, 1.959, 7.653], [5.879, 1.959, 7.653], [5.879, 5.879, 7.653], [1.958, 5.879, 7.653], [5.878, 7.839, 9.047], [1.957, 3.919, 9.047], [1.957, 7.839, 9.047], [5.878, 3.919, 9.047], [7.838, 7.838, 10.454], [7.838, 3.918, 10.454], [3.917, 3.918, 10.454], [3.917, 7.838, 10.454], [7.836, 5.878, 11.906], [7.836, 1.957, 11.906], [3.916, 1.957, 11.906], [3.916, 5.878, 11.906], [5.876, 7.837, 13.063], [5.876, 3.916, 13.063], [1.955, 3.916, 13.063], [1.955, 7.837, 13.063], [3.916, 7.837, 14.301], [3.916, 3.917, 14.301], [7.836, 3.917, 14.301], [7.836, 7.837, 14.301], [1.956, 5.877, 14.374], [5.876, 1.956, 14.374], [5.876, 5.877, 14.374], [1.956, 1.956, 14.374], [7.837, 5.877, 15.513], [3.916, 1.956, 15.513], [3.916, 5.877, 15.513], [7.837, 1.956, 15.513], [3.917, 3.917, 16.765], [3.917, 7.837, 16.765], [7.837, 3.917, 16.765], [7.837, 7.837, 16.765], [5.877, 1.957, 16.782], [5.877, 5.877, 16.782], [1.956, 1.957, 16.782], [1.956, 5.877, 16.782], [1.957, 7.838, 18.035], [1.957, 3.917, 18.035], [5.878, 7.838, 18.035], [5.878, 3.917, 18.035], [1.958, 1.958, 19.273], [1.958, 5.878, 19.273], [5.879, 1.958, 19.273], [5.879, 5.878, 19.273], [3.918, 7.838, 19.273], [3.918, 3.918, 19.273], [7.838, 7.838, 19.273], [7.838, 3.918, 19.273], [7.839, 5.878, 20.508], [7.839, 1.958, 20.508], [3.919, 5.878, 20.508], [3.919, 1.958, 20.508], [7.84, 7.839, 21.775], [7.84, 3.919, 21.775], [3.92, 7.839, 21.775], [3.92, 3.919, 21.775], [1.959, 5.879, 21.757], [1.959, 1.958, 21.757], [5.879, 5.879, 21.757], [5.879, 1.958, 21.757]]}}], "notes_on_the_results": {"notes": ["a negative interface energy may mean that the two crystals gain by reacting, or may come from where a free chemical potential was put in its range. The barrier is that of the arrangements found, and another search could give a different one", "the search could add or remove atoms at the chemical potentials given, as if from a reservoir, and the interface energy includes what that gained; had the two crystals been their only source, with pure elements left over, the same cells would give 0.41 J/m², or less if those elements reacted in turn"]}, "run_times": ["structure search with the learned potential PET-MAD, 5 runs (132 to 203 atoms): 502 to 883 s each on 16 vCPUs (AMD EPYC, Intel Xeon).", "r²SCAN relaxation in our DFT code (132 atoms): 69 s on 16 vCPUs (Intel Xeon).", "r²SCAN single point in our DFT code (132 atoms): 380 s on 16 vCPUs (AMD EPYC)."]}